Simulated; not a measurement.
{"step": "IrCl(CO)3* + Si* → Ir(CO)3* + SiCl*", "face": "IrSi(011)", "about": "Part of a network of reactions for the thermal atomic layer deposition of IrSi on itself. The slab was cut from the crystal at rev-vdW-DF2's lattice (a = 5.556, b = 3.295, c = 6.265 Å), and is 7.4 Å thick, with its lowest 50% of atoms held and Si outermost. In rev-vdW-DF2 it had the lowest surface energy, by only 1 to 3%, of 38 endings of 9 low-index faces that aren't polar, each in its smallest cell, at chemical potentials midway between those of the film's equilibria with its two neighbouring solids. In rev-vdW-DF2's tests of this slab with Cl, CO and an adatom, a finer k-mesh than the energies' moved an energy of adsorption by up to 0.03 eV (1.6%), and more held layers by 0.07 eV (4.1%), where the percentages are of those energies' mean size.", "method": "Plane-wave PAW DFT in our DFT code. rev-vdW-DF2 made the structures and vibrations, from starts that learned potentials proposed, and r²SCAN+rVV10, optB88-vdW and RPBE are single points on those structures. optB88-vdW is close kin to rev-vdW-DF2, so their agreement shows little, and RPBE has no dispersion, so it binds large fragments too weakly. A star marks what is adsorbed. Each fragment is alone in its cell on a clean face, where a film that grows is crowded and rough. Energies are electronic, with no zero-point energy unless they say so. The slab is Ir48Si48, with its lowest 48 atoms held, in a cell of 1.57 nm² by 25 Å, with a dipole correction. Its k-mesh is 2×2 shifted for structures and 2×2 shifted for energies, which are extrapolated from a Gaussian smearing of 0.2 eV. Each energy had a search for lower electronic states. rev-vdW-DF2's also tested for a magnet, and the other methods have spin only where it found one. Wavenumbers are with the slab held still, so by the reduced mass the stretch of a bond to one of its atoms is too low, by up to about half where that atom is much the lighter. Reactants and products are each at their lowest found, and apart, from runs that aren't among those timed here. For a metal complex that any cycle doses, a whole silane, H2, O2, O3 and N2O, that is only among the forms in which it lands from the gas. Atoms count as bonded within 1.22 times the sum of their covalent radii plus 0.1 Å, and hollows of different stacking aren't told apart.", "search": "The learned potential PET-MAD began 18 scans and 40 guesses with the bonds half made, and refined the lowest, which it also tried at 24 other places. Another learned potential climbed from 32 copies of the lowest tops. DFT tried 3 of the lowest paths, and a lower one may exist. Moves between sites and conformers are taken to be faster than the step. One calculator jumped between all these structures, which is the likely cause of any warning on its trajectory's energy.", "known_errors": ["Against 15 barriers of small molecules on Ru, Rh, Ir and NiAl, derived from measurements (three are those of functionals that match molecular beams, one of them RPBE), the mean absolute error was 0.41 eV (46% of the mean size) in rev-vdW-DF2, 0.50 (55%) in r²SCAN+rVV10, 0.35 (39%) in optB88-vdW and 0.16 (18%) in RPBE. On average rev-vdW-DF2 put the 7 from the gas 0.56 eV (77%) too low, the 5 splittings on the surface 0.29 eV (31%) too low and the 3 recombinations 0.28 eV (22%) too high. In rev-vdW-DF2, 29 differences between them of over 0.2 eV (0.87 on average) were 58% off, and 86% had the right sign. So rev-vdW-DF2 missed our pass mark (0.2 eV and 25%, with differences under 50% off and 85% right in sign). RPBE met it. Trends between faces are barely tested. No measured case had a halogen, a precursor or a large ligand, or was on Mo or a silicide.", "In all 26 whole reactions that were checked against tabulated enthalpies (of metal halides, carbonyls and RuO₄), all four methods put the way from the gaseous precursor to the film too far uphill, by a mean 1.6 to 1.9 eV a molecule (47% to 57% of the mean size). Their spread doesn't show this error, and how it's shared among the steps is unknown.", "A random 162 steps were searched again on PET-MAD alone, about three times as hard and from another seed. In rev-vdW-DF2 its top was over 0.1 eV lower (about 14% of a typical barrier) in 24, and that much higher in 11. Only 10 of the lower ones were converged saddles that lead to the products, and those were at most 0.5 eV lower.", "As a test of the program alone, VASP made r²SCAN+rVV10 single points on the same structures for 1099 steps of smaller fragments without spin. Its barriers differed from our DFT code's by a mean 0.004 eV (0.6% of their mean size), and by at most 0.03."], "outcome": "The top is a saddle that was converged on DFT's forces, with a negative curvature along its mode. DFT relaxations from its two sides gave the structures before and after it. Those could stop at 0.05 eV/Å, so either may be a shelf and no true minimum.", "top_above_the_reactants_eV": {"rev-vdW-DF2": 0.73, "r²SCAN+rVV10": 0.9, "optB88-vdW": 0.64, "RPBE": 0.82, "range": "0.26 eV, 34% of their mean size (0.26 eV without RPBE)"}, "reaction_energy_eV": {"rev-vdW-DF2": -0.69, "r²SCAN+rVV10": -0.8, "optB88-vdW": -0.51, "RPBE": -0.63, "range": "0.29 eV, 44% of their mean size (0.29 eV without RPBE)", "signs": "agree"}, "rates": {"about": "By transition-state theory, at kT/h over the highest in free energy of the top and the two sides, with no tunnelling, diffusion or count of equivalent paths. Where two fragments meet, a constant is per site, and is to be multiplied by both coverages. The adsorbate's atoms vibrate harmonically on a rigid slab, with imaginary modes and those under 50 cm⁻¹ raised to that, which understates the entropy of what is loosely bound.", "°C": [200, 300, 400], "forward": {"rev-vdW-DF2_zero_point_change_to_the_top_eV": -0.01, "rev-vdW-DF2_prefactor_over_the_top_at_300_°C_per_s": "5.1e+12", "log10_rate_constant_per_s": {"rev-vdW-DF2": [5.0, 6.4, 7.3], "r²SCAN+rVV10": [3.2, 4.9, 6.0], "optB88-vdW": [6.0, 7.2, 8.0], "RPBE": [4.1, 5.6, 6.7], "range": [2.8, 2.3, 2.0], "range_without_RPBE": [2.8, 2.3, 2.0]}}, "backward": {"rev-vdW-DF2_zero_point_change_to_the_top_eV": -0.03, "rev-vdW-DF2_prefactor_over_the_top_at_300_°C_per_s": "4.0e+13", "log10_rate_constant_per_s": {"rev-vdW-DF2": [-1.2, 1.4, 3.3], "r²SCAN+rVV10": [-4.3, -1.1, 1.2], "optB88-vdW": [1.7, 3.8, 5.3], "RPBE": [-1.6, 1.1, 3.1], "range": [6.0, 4.9, 4.1], "range_without_RPBE": [6.0, 4.9, 4.1]}}}, "in_rev-vdW-DF2": {"apart": {"IrCl(CO)3*": "Ir to 2 Ir and 1 Si; C to 1 Ir; Cl to 1 Si", "Si*": "Si to 3 Ir and 2 Si", "Ir(CO)3*": "Ir to 4 Ir and 2 Si; C to 1 Ir (×2); O to 1 Si", "SiCl*": "Si to 3 Ir and 2 Si"}, "along_the_path": {"before": {"eV_against_the_top_on_the_structures_mesh": -0.66, "parting_Ir1–Cl8_Å": 2.7, "forming_Cl8–Si9_Å": 4.01, "bonded": "Ir to 2 Ir and 2 Si; C to 1 Ir; Cl to 1 Si; Si to 3 Ir and 2 Si"}, "top": {"eV_against_the_top_on_the_structures_mesh": 0.0, "parting_Ir1–Cl8_Å": 3.17, "forming_Cl8–Si9_Å": 2.2, "bonded": "Ir to 2 Ir and 2 Si; C to 1 Ir; Si to 2 Ir"}, "after": {"eV_against_the_top_on_the_structures_mesh": -0.53, "parting_Ir1–Cl8_Å": 5.01, "forming_Cl8–Si9_Å": 2.08, "bonded": "Ir to 2 Ir and 2 Si; C to 1 Ir; Si to 2 Ir and 1 Si"}}, "at_the_top": {"bonds_to_the_slab_Å": {"Ir1–Si(s)": [2.36, 2.91], "Ir1–Ir(s)": [2.81, 2.83], "C4–Ir(s)": [2.01], "Si9–Ir(s)": [2.33, 2.38]}, "own_bonds_Å": {"Ir1–C2": 1.88, "C2–O3": 1.15, "Ir1–C4": 2.15, "C4–O5": 1.18, "Ir1–C6": 1.94, "C6–O7": 1.15, "Cl8–Si9": 2.2}, "bader_charge_e": 0.07, "bader_charges_e": {"Ir1": 0.1, "C2": 0.99, "O3": -1.08, "C4": 0.79, "O5": -1.1, "C6": 0.94, "O7": -1.1, "Cl8": -0.68, "Si9": 1.21}, "work_function_eV": {"clean": 4.95, "with_it": 5.11}, "d_band_centre_of_the_bonded_atoms_when_clean_eV": -2.11, "largest_move_of_a_slab_atom_Å": 0.4, "wavenumbers_cm-1": "20i 43 49 56 68 80 87 91 102 108 138 198 221 268 343 356 383 403 427 443 461 490 497 544 1780 1976 2035", "structure_Å": "Ir1 0.00 0.00 1.87; C2 -0.92 -0.16 3.50; O3 -1.51 -0.31 4.48; C4 -1.18 1.76 1.51; O5 -1.68 2.57 2.21; C6 1.26 -1.45 2.12; O7 1.93 -2.30 2.53; Cl8 2.74 1.29 2.80; Si9 4.31 1.97 1.42; Ir(s) -0.86 1.39 -0.44; Ir(s) 1.22 -0.60 -0.58; Si(s) -1.13 -1.06 0.09; Si(s) 1.51 1.66 0.02; Ir(s) 3.45 2.84 -0.56; Ir(s) 5.47 0.89 -0.35"}}, "run_times": ["a search for a fragment's poses with the learned potential PET-MAD (104 atoms): 1,069 s on 16 vCPUs (AMD EPYC).", "a search for a step's saddles with the learned potential PET-MAD (105 atoms): 1,471 s on 16 vCPUs (AMD EPYC).", "rev-vdW-DF2 search for a saddle and its ends in our DFT code, with the learned potential PET-MAD choosing the steps, 2 runs (105 atoms): 828 to 1,274 s each on 16 vCPUs (AMD EPYC).", "rev-vdW-DF2 relaxation of a slab in our DFT code (96 atoms): 55 s on 16 vCPUs (AMD EPYC).", "rev-vdW-DF2 single point on a slab in our DFT code, with a search for lower electronic states, 3 runs (96 to 105 atoms): 29 to 273 s each on 16 vCPUs (AMD EPYC).", "r²SCAN+rVV10 single point on a slab in our DFT code, with a search for lower electronic states, 2 runs (96 to 105 atoms): 116 to 153 s each on 16 vCPUs (AMD EPYC).", "optB88-vdW single point on a slab in our DFT code, with a search for lower electronic states, 2 runs (96 to 105 atoms): 31 to 136 s each on 16 vCPUs (AMD EPYC, Intel Xeon).", "RPBE single point on a slab in our DFT code, with a search for lower electronic states, 2 runs (96 to 105 atoms): 21 to 30 s each on 16 vCPUs (AMD EPYC).", "searches for saddles and their ends with a learned potential, and not DFT (105 atoms): 39 s on one shared H100.", "rev-vdW-DF2 force constants of an adsorbate by finite differences in our DFT code, 2 runs (105 atoms): 483 to 2,353 s each on 16 vCPUs (AMD EPYC, Intel Xeon)."]}